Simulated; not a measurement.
{"material": "amorphous Ti₀.₆Ga₀.₄O₁.₃₁N₀.₃₃ on GaN", "family": "amorphous insulators on GaN and silicon carbide", "design": {"channel": "GaN", "host": "Ti", "guest": "Ga", "share": 0.4, "nitrogen": 0.2}, "what": "one periodic stack of amorphous Ti₀.₆Ga₀.₄O₁.₃₁N₀.₃₃ and GaN(0001), with two interfaces", "formula": "Ga138Ti27H18N136O66", "method": "Quenched from the melt with the learned potential PET-MAD, and partly relaxed in r²SCAN with the channel's inner planes held. The barriers use this stack's line-up, HSE06 edges for the channel, and dielectric-dependent PBE0 edges for the vibrating glass. The channel is two mirrored halves, whose backs are capped with hydrogen and face each other across a gap.", "check_against_measurements": {"summary": "Barriers for holes were compared with 18 photoemission values from three groups, mostly of simple oxides on GaN. A change of insulator within one group's values was 0.63 eV off, against 1.03 eV for predicting no change, but among the metal oxides alone it was hardly better than predicting no change. Barriers for electrons failed the same check (1.6 eV off, no better than no change), and oxynitrides, the interface's own dipole and the other properties are unchecked.", "properties": {"barrier for holes": {"bar": "missed, with an error in a change of 0.63 eV, where 0.5 was allowed and predicting no change gives 1.03", "least_change_taken_as_resolved": "0.65 eV"}}, "failed": {"barrier for electrons": "an error in a change of 1.63 eV, against a bar of 0.50 and 1.60 for predicting no change"}}, "known_limit": "Against 12 measured cases on GaN and SiC, ten of this method's conduction edges were within about 0.8 eV, as often high as low. MgO's was about 3 eV too low, and that of an oxide of Al and Ti 1.5 eV too high. So a change in the barrier for electrons between insulators was no better than predicting none.", "caveats": ["By our own rule, a cell is partly crystallised if its cations' strongest Bragg peak is over half a perfect crystal's. Glassy ones have 0.15 to 0.4 of it, and some lie between.", "The hybrid's gaps of these glasses can miss those of real films by about 2 eV either way. Silica's is 9.9 eV against a measured 8.9 (Afanas'ev and Stesmans, 2000), and MgO's barriers on GaN are 2.3 eV for holes and 0.1 for electrons, against a measured 1.2 and 2.8 (Supardan and colleagues, 2019)."], "against_photoemission": "This very pair wasn't compared. In the check's TiO₂ on GaN, the insulator's conduction edge over the channel's valence edge is 0.53 eV above one group's measured value, and the barrier for holes is 0.34 eV above one group's measured value. Nitrogen moves the valence edge, and this design may miss by another amount.", "quench_ps": 14.1, "partly_crystallised": false, "strongest_bragg_peak_of_the_cations": 0.344, "barriers_ev": {"electrons": 0.358, "holes": 0.534}, "r2scan_gap_at_one_k_point_ev": 1.909, "largest_force_left_ev_angstrom": 0.362, "structure_from_learned_potential": {"lattice_angstrom": [[9.567, 5.524, 0.0], [-9.567, 5.524, 0.0], [0.0, 0.0, 46.059]], "sites_fractional": [["Ga", 0.9934, 0.4954, 0.6061], ["Ga", 0.1657, 0.8305, 0.6093], ["Ga", 0.0014, 0.9998, 0.6079], ["Ga", 0.161, 0.3312, 0.6086], ["Ga", 0.3299, 0.6632, 0.6072], ["Ga", 0.3279, 0.1657, 0.6093], ["Ga", 0.4973, 0.5019, 0.6099], ["Ga", 0.6729, 0.8328, 0.6073], ["Ga", 0.4958, 0.0004, 0.6106], ["Ga", 0.6592, 0.3317, 0.6106], ["Ga", 0.8305, 0.6625, 0.6125], ["Ga", 0.8272, 0.1639, 0.609], ["N", 0.1639, 0.6645, 0.594], ["N", 0.33, 0.9984, 0.5955], ["N", 0.1652, 0.167, 0.5947], ["N", 0.3316, 0.4983, 0.5947], ["N", 0.5016, 0.8349, 0.597], ["N", 0.4946, 0.3332, 0.5959], ["N", 0.668, 0.6645, 0.5951], ["N", 0.8358, 0.0021, 0.5942], ["N", 0.6593, 0.1665, 0.5958], ["N", 0.8248, 0.4967, 0.5957], ["N", 0.9967, 0.8272, 0.5959], ["N", 0.9921, 0.3279, 0.5942], ["Ga", 0.1664, 0.6669, 0.5522], ["Ga", 0.3329, 0.9998, 0.5531], ["Ga", 0.1668, 0.1669, 0.5526], ["Ga", 0.3335, 0.4994, 0.5526], ["Ga", 0.5006, 0.8343, 0.5532], ["Ga", 0.4994, 0.3334, 0.5534], ["Ga", 0.6675, 0.6658, 0.553], ["Ga", 0.8343, 0.001, 0.5523], ["Ga", 0.6656, 0.1671, 0.5532], ["Ga", 0.8312, 0.4999, 0.5532], ["Ga", 0.999, 0.8315, 0.5534], ["Ga", 0.9989, 0.3321, 0.5524], ["N", 0.0, 0.5, 0.5389], ["N", 0.1667, 0.8333, 0.5389], ["N", 0.0, 0.0, 0.5389], ["N", 0.1667, 0.3333, 0.5389], ["N", 0.3333, 0.6667, 0.5389], ["N", 0.3333, 0.1667, 0.5389], ["N", 0.5, 0.5, 0.5389], ["N", 0.6667, 0.8333, 0.5389], ["N", 0.5, 0.0, 0.5389], ["N", 0.6667, 0.3333, 0.5389], ["N", 0.8333, 0.6667, 0.5389], ["N", 0.8333, 0.1667, 0.5389], ["Ga", 0.0, 0.5, 0.4964], ["Ga", 0.1667, 0.8333, 0.4964], ["Ga", 0.0, 0.0, 0.4964], ["Ga", 0.1667, 0.3333, 0.4964], ["Ga", 0.3333, 0.6667, 0.4964], ["Ga", 0.3333, 0.1667, 0.4964], ["Ga", 0.5, 0.5, 0.4964], ["Ga", 0.6667, 0.8333, 0.4964], ["Ga", 0.5, 0.0, 0.4964], ["Ga", 0.6667, 0.3333, 0.4964], ["Ga", 0.8333, 0.6667, 0.4964], ["Ga", 0.8333, 0.1667, 0.4964], ["N", 0.1667, 0.6667, 0.4825], ["N", 0.3333, 1.0, 0.4825], ["N", 0.1667, 0.1667, 0.4825], ["N", 0.3333, 0.5, 0.4825], ["N", 0.5, 0.8333, 0.4825], ["N", 0.5, 0.3333, 0.4825], ["N", 0.6667, 0.6667, 0.4825], ["N", 0.8333, 1.0, 0.4825], ["N", 0.6667, 0.1667, 0.4825], ["N", 0.8333, 0.5, 0.4825], ["N", 0.0, 0.8333, 0.4825], ["N", 1.0, 0.3333, 0.4825], ["Ga", 0.1667, 0.6667, 0.44], ["Ga", 0.3333, 1.0, 0.44], ["Ga", 0.1667, 0.1667, 0.44], ["Ga", 0.3333, 0.5, 0.44], ["Ga", 0.5, 0.8333, 0.44], ["Ga", 0.5, 0.3333, 0.44], ["Ga", 0.6667, 0.6667, 0.44], ["Ga", 0.8333, 1.0, 0.44], ["Ga", 0.6667, 0.1667, 0.44], ["Ga", 0.8333, 0.5, 0.44], ["Ga", 0.0, 0.8333, 0.44], ["Ga", 1.0, 0.3333, 0.44], ["N", 0.0, 0.5, 0.4261], ["N", 0.1667, 0.8333, 0.4261], ["N", 0.0, 0.0, 0.4261], ["N", 0.1667, 0.3333, 0.4261], ["N", 0.3333, 0.6667, 0.4261], ["N", 0.3333, 0.1667, 0.4261], ["N", 0.5, 0.5, 0.4261], ["N", 0.6667, 0.8333, 0.4261], ["N", 0.5, 0.0, 0.4261], ["N", 0.6667, 0.3333, 0.4261], ["N", 0.8333, 0.6667, 0.4261], ["N", 0.8333, 0.1667, 0.4261], ["Ga", 0.0, 0.5, 0.3836], ["Ga", 0.1667, 0.8333, 0.3836], ["Ga", 0.0, 0.0, 0.3836], ["Ga", 0.1667, 0.3333, 0.3836], ["Ga", 0.3333, 0.6667, 0.3836], ["Ga", 0.3333, 0.1667, 0.3836], ["Ga", 0.5, 0.5, 0.3836], ["Ga", 0.6667, 0.8333, 0.3836], ["Ga", 0.5, 0.0, 0.3836], ["Ga", 0.6667, 0.3333, 0.3836], ["Ga", 0.8333, 0.6667, 0.3836], ["Ga", 0.8333, 0.1667, 0.3836], ["N", 0.1667, 0.6667, 0.3697], ["N", 0.3333, 1.0, 0.3697], ["N", 0.1667, 0.1667, 0.3697], ["N", 0.3333, 0.5, 0.3697], ["N", 0.5, 0.8333, 0.3697], ["N", 0.5, 0.3333, 0.3697], ["N", 0.6667, 0.6667, 0.3697], ["N", 0.8333, 1.0, 0.3697], ["N", 0.6667, 0.1667, 0.3697], ["N", 0.8333, 0.5, 0.3697], ["N", 0.0, 0.8333, 0.3697], ["N", 1.0, 0.3333, 0.3697], ["H", 0.3333, 1.0, 0.3476], ["H", 0.1667, 0.1667, 0.3476], ["H", 0.3333, 0.5, 0.3476], ["H", 0.5, 0.8333, 0.3476], ["H", 0.6667, 0.6667, 0.3476], ["H", 0.6667, 0.1667, 0.3476], ["H", 0.8333, 0.5, 0.3476], ["H", 0.0, 0.8333, 0.3476], ["H", 1.0, 0.3333, 0.3476], ["Ga", 0.9979, 0.5045, 0.0019], ["Ga", 0.1676, 0.8405, 0.0023], ["Ga", 0.0008, 0.0034, 0.0], ["Ga", 0.1619, 0.3377, 0.0006], ["Ga", 0.3326, 0.6733, 0.9963], ["Ga", 0.3344, 0.1752, 0.001], ["Ga", 0.5044, 0.5133, 0.998], ["Ga", 0.6713, 0.8437, 0.0013], ["Ga", 0.5006, 0.0134, 0.9966], ["Ga", 0.6694, 0.3426, 0.9993], ["Ga", 0.8346, 0.6735, 0.0001], ["Ga", 0.8309, 0.1716, 0.0017], ["N", 0.1681, 0.6716, 0.0141], ["N", 0.3339, 0.0078, 0.0141], ["N", 0.1661, 0.1722, 0.014], ["N", 0.3335, 0.5054, 0.012], ["N", 0.5004, 0.8426, 0.0115], ["N", 0.5027, 0.3446, 0.0129], ["N", 0.6689, 0.674, 0.0143], ["N", 0.8385, 0.009, 0.0146], ["N", 0.6654, 0.1748, 0.014], ["N", 0.8324, 0.507, 0.0145], ["N", 0.9988, 0.8378, 0.0149], ["N", 0.9988, 0.3388, 0.0153], ["Ga", 0.1677, 0.667, 0.0563], ["Ga", 0.3343, 0.0012, 0.0563], ["Ga", 0.1665, 0.1671, 0.0563], ["Ga", 0.334, 0.5013, 0.0553], ["Ga", 0.4993, 0.8347, 0.055], ["Ga", 0.501, 0.3356, 0.0558], ["Ga", 0.6669, 0.6671, 0.0564], ["Ga", 0.8345, 0.0012, 0.0567], ["Ga", 0.6657, 0.1674, 0.0561], ["Ga", 0.8329, 0.5006, 0.0566], ["Ga", 0.9995, 0.8337, 0.0568], ["Ga", 1.0, 0.3338, 0.057], ["N", 0.0, 0.5, 0.0703], ["N", 0.1667, 0.8333, 0.0703], ["N", 0.0, 0.0, 0.0703], ["N", 0.1667, 0.3333, 0.0703], ["N", 0.3333, 0.6667, 0.0703], ["N", 0.3333, 0.1667, 0.0703], ["N", 0.5, 0.5, 0.0703], ["N", 0.6667, 0.8333, 0.0703], ["N", 0.5, 0.0, 0.0703], ["N", 0.6667, 0.3333, 0.0703], ["N", 0.8333, 0.6667, 0.0703], ["N", 0.8333, 0.1667, 0.0703], ["Ga", 0.0, 0.5, 0.1128], ["Ga", 0.1667, 0.8333, 0.1128], ["Ga", 0.0, 0.0, 0.1128], ["Ga", 0.1667, 0.3333, 0.1128], ["Ga", 0.3333, 0.6667, 0.1128], ["Ga", 0.3333, 0.1667, 0.1128], ["Ga", 0.5, 0.5, 0.1128], ["Ga", 0.6667, 0.8333, 0.1128], ["Ga", 0.5, 0.0, 0.1128], ["Ga", 0.6667, 0.3333, 0.1128], ["Ga", 0.8333, 0.6667, 0.1128], ["Ga", 0.8333, 0.1667, 0.1128], ["N", 0.1667, 0.6667, 0.1267], ["N", 0.3333, 1.0, 0.1267], ["N", 0.1667, 0.1667, 0.1267], ["N", 0.3333, 0.5, 0.1267], ["N", 0.5, 0.8333, 0.1267], ["N", 0.5, 0.3333, 0.1267], ["N", 0.6667, 0.6667, 0.1267], ["N", 0.8333, 1.0, 0.1267], ["N", 0.6667, 0.1667, 0.1267], ["N", 0.8333, 0.5, 0.1267], ["N", 0.0, 0.8333, 0.1267], ["N", 1.0, 0.3333, 0.1267], ["Ga", 0.1667, 0.6667, 0.1692], ["Ga", 0.3333, 1.0, 0.1692], ["Ga", 0.1667, 0.1667, 0.1692], ["Ga", 0.3333, 0.5, 0.1692], ["Ga", 0.5, 0.8333, 0.1692], ["Ga", 0.5, 0.3333, 0.1692], ["Ga", 0.6667, 0.6667, 0.1692], ["Ga", 0.8333, 1.0, 0.1692], ["Ga", 0.6667, 0.1667, 0.1692], ["Ga", 0.8333, 0.5, 0.1692], ["Ga", 0.0, 0.8333, 0.1692], ["Ga", 1.0, 0.3333, 0.1692], ["N", 0.0, 0.5, 0.1831], ["N", 0.1667, 0.8333, 0.1831], ["N", 0.0, 0.0, 0.1831], ["N", 0.1667, 0.3333, 0.1831], ["N", 0.3333, 0.6667, 0.1831], ["N", 0.3333, 0.1667, 0.1831], ["N", 0.5, 0.5, 0.1831], ["N", 0.6667, 0.8333, 0.1831], ["N", 0.5, 0.0, 0.1831], ["N", 0.6667, 0.3333, 0.1831], ["N", 0.8333, 0.6667, 0.1831], ["N", 0.8333, 0.1667, 0.1831], ["Ga", 0.0, 0.5, 0.2255], ["Ga", 0.1667, 0.8333, 0.2255], ["Ga", 0.0, 0.0, 0.2255], ["Ga", 0.1667, 0.3333, 0.2255], ["Ga", 0.3333, 0.6667, 0.2255], ["Ga", 0.3333, 0.1667, 0.2255], ["Ga", 0.5, 0.5, 0.2255], ["Ga", 0.6667, 0.8333, 0.2255], ["Ga", 0.5, 0.0, 0.2255], ["Ga", 0.6667, 0.3333, 0.2255], ["Ga", 0.8333, 0.6667, 0.2255], ["Ga", 0.8333, 0.1667, 0.2255], ["N", 0.1667, 0.6667, 0.2394], ["N", 0.3333, 1.0, 0.2394], ["N", 0.1667, 0.1667, 0.2394], ["N", 0.3333, 0.5, 0.2394], ["N", 0.5, 0.8333, 0.2394], ["N", 0.5, 0.3333, 0.2394], ["N", 0.6667, 0.6667, 0.2394], ["N", 0.8333, 1.0, 0.2394], ["N", 0.6667, 0.1667, 0.2394], ["N", 0.8333, 0.5, 0.2394], ["N", 0.0, 0.8333, 0.2394], ["N", 1.0, 0.3333, 0.2394], ["H", 0.3333, 1.0, 0.2616], ["H", 0.1667, 0.1667, 0.2616], ["H", 0.3333, 0.5, 0.2616], ["H", 0.5, 0.8333, 0.2616], ["H", 0.6667, 0.6667, 0.2616], ["H", 0.6667, 0.1667, 0.2616], ["H", 0.8333, 0.5, 0.2616], ["H", 0.0, 0.8333, 0.2616], ["H", 1.0, 0.3333, 0.2616], ["Ga", 0.9691, 0.0391, 0.8899], ["Ga", 0.5372, 0.2713, 0.7326], ["O", 0.0174, 0.8698, 0.6953], ["O", 0.63, 0.6248, 0.7058], ["O", 0.8382, 0.0835, 0.904], ["N", 0.1385, 0.6213, 0.6914], ["O", 0.4574, 0.1153, 0.7585], ["O", 0.8444, 0.1111, 0.7481], ["O", 0.725, 0.8661, 0.9628], ["O", 0.0545, 0.0722, 0.746], ["Ti", 0.6487, 0.6725, 0.7456], ["Ti", 0.0018, 0.8193, 0.9394], ["O", 0.0208, 0.4972, 0.8612], ["Ti", 0.9568, 0.3208, 0.9429], ["O", 0.2147, 0.6134, 0.8059], ["O", 0.1538, 0.863, 0.747], ["Ti", 0.6935, 0.7308, 0.9392], ["N", 0.3102, 0.6668, 0.9555], ["O", 0.3675, 0.8403, 0.7115], ["O", 0.0591, 0.3693, 0.9068], ["O", 0.9721, 0.6205, 0.7733], ["Ga", 0.6188, 0.2852, 0.8283], ["N", 0.0292, 0.6777, 0.9169], ["N", 0.9637, 0.724, 0.8539], ["O", 0.4793, 0.6426, 0.7575], ["O", 0.4623, 0.9966, 0.6521], ["O", 0.4833, 0.0898, 0.8254], ["Ti", 0.3456, 0.9637, 0.7312], ["O", 0.7007, 0.9377, 0.8592], ["O", 0.8313, 0.3613, 0.9136], ["N", 0.8451, 0.6812, 0.9573], ["Ga", 0.0138, 0.892, 0.7343], ["O", 0.3092, 0.6472, 0.6475], ["O", 0.5492, 0.1405, 0.7061], ["O", 0.7285, 0.2927, 0.8609], ["O", 0.215, 0.3816, 0.7481], ["O", 0.0222, 0.0137, 0.85], ["Ga", 0.059, 0.6655, 0.8773], ["O", 0.5186, 0.8127, 0.6772], ["N", 0.4808, 0.2402, 0.9032], ["Ti", 0.7849, 0.4844, 0.77], ["Ti", 0.3239, 0.7947, 0.6729], ["O", 0.6675, 0.3717, 0.9584], ["O", 0.457, 0.6268, 0.8161], ["O", 0.4812, 0.3396, 0.6963], ["O", 0.022, 0.9872, 0.6473], ["Ti", 0.879, 0.0108, 0.7725], ["O", 0.6223, 0.3271, 0.6519], ["O", 0.5135, 0.988, 0.8887], ["Ga", 0.4162, 0.442, 0.8346], ["O", 0.3504, 0.8732, 0.7712], ["O", 0.7224, 0.4028, 0.7353], ["N", 0.8392, 0.6552, 0.6566], ["Ti", 0.476, 0.1555, 0.6723], ["N", 0.5821, 0.7586, 0.9113], ["O", 0.8232, 0.1813, 0.962], ["Ti", 0.837, 0.5056, 0.936], ["N", 0.0149, 0.2539, 0.8565], ["Ti", 0.3092, 0.6528, 0.8402], ["Ga", 0.8138, 0.7074, 0.8747], ["Ga", 0.0969, 0.8959, 0.8419], ["O", 0.0133, 0.3338, 0.7076], ["O", 0.1908, 0.8661, 0.8101], ["Ga", 0.1373, 0.4776, 0.6631], ["O", 0.2647, 0.998, 0.8648], ["O", 0.7348, 0.5505, 0.9011], ["O", 0.0385, 0.9967, 0.9598], ["Ga", 0.4787, 0.6297, 0.6783], ["Ti", 0.9721, 0.1515, 0.7162], ["N", 0.8502, 0.0001, 0.6939], ["Ti", 0.1615, 0.7263, 0.7787], ["Ti", 0.2228, 0.2373, 0.7739], ["O", 0.1129, 0.2974, 0.9609], ["O", 0.9891, 0.4938, 0.6458], ["O", 0.1498, 0.8234, 0.9623], ["O", 0.3212, 0.1514, 0.6496], ["N", 0.9797, 0.4899, 0.9603], ["Ti", 0.6379, 0.4959, 0.6726], ["Ga", 0.0099, 0.6521, 0.6672], ["O", 0.7368, 0.9014, 0.7981], ["O", 0.4988, 0.0608, 0.959], ["Ti", 0.1023, 0.1972, 0.8333], ["Ga", 0.1646, 0.0507, 0.6748], ["Ti", 0.1642, 0.5052, 0.7196], ["O", 0.31, 0.5104, 0.8601], ["O", 0.7651, 0.1182, 0.6467], ["Ga", 0.1694, 0.1763, 0.9455], ["O", 0.1762, 0.8094, 0.6499], ["N", 0.2797, 0.3746, 0.8025], ["Ga", 0.4986, 0.208, 0.9426], ["O", 0.254, 0.7512, 0.8665], ["N", 0.5539, 0.3964, 0.8471], ["Ti", 0.7035, 0.9724, 0.6704], ["O", 0.8336, 0.8328, 0.7498], ["O", 0.6732, 0.5646, 0.7704], ["N", 0.5312, 0.5361, 0.6505], ["O", 0.1613, 0.1938, 0.6979], ["Ti", 0.6559, 0.9428, 0.8961], ["O", 0.6887, 0.704, 0.8483], ["O", 0.7196, 0.3473, 0.7958], ["O", 0.4607, 0.8363, 0.8355], ["Ti", 0.6315, 0.8065, 0.8296], ["Ti", 0.9148, 0.331, 0.8753], ["Ti", 0.3628, 0.0258, 0.7936], ["Ga", 0.8738, 0.846, 0.6694], ["Ti", 0.6299, 0.3736, 0.8818], ["O", 0.2728, 0.2679, 0.8565], ["Ti", 0.4036, 0.9426, 0.8588], ["O", 0.2042, 0.6052, 0.7547], ["O", 0.3823, 0.2954, 0.7467], ["O", 0.3333, 0.4492, 0.9143], ["Ti", 0.3157, 0.5429, 0.7794], ["Ti", 0.3187, 0.3452, 0.7124], ["O", 0.0274, 0.1429, 0.7953], ["Ga", 0.3069, 0.1618, 0.8852], ["O", 0.3391, 0.2083, 0.9608], ["O", 0.7283, 0.8488, 0.6462], ["N", 0.3142, 0.5052, 0.6984], ["O", 0.2977, 0.0365, 0.6983], ["Ga", 0.4167, 0.62, 0.9326], ["O", 0.8868, 0.848, 0.9065], ["O", 0.2703, 0.1243, 0.7947], ["N", 0.1521, 0.1589, 0.9051], ["Ga", 0.1504, 0.6649, 0.945], ["O", 0.1436, 0.3338, 0.6473], ["O", 0.537, 0.5813, 0.9587], ["Ti", 0.203, 0.3584, 0.8883]]}, "structure_after_r2scan": {"lattice_angstrom": [[9.567, 5.524, 0.0], [-9.567, 5.524, 0.0], [0.0, 0.0, 46.059]], "sites_fractional": [["Ga", 0.9948, 0.4946, 0.6064], ["Ga", 0.1673, 0.8293, 0.6093], ["Ga", 0.0042, 0.9991, 0.6084], ["Ga", 0.164, 0.3324, 0.6088], ["Ga", 0.3321, 0.6632, 0.607], ["Ga", 0.3311, 0.1645, 0.6094], ["Ga", 0.5018, 0.5006, 0.6097], ["Ga", 0.6756, 0.8322, 0.6069], ["Ga", 0.4976, 0.999, 0.6104], ["Ga", 0.6628, 0.3311, 0.6109], ["Ga", 0.8333, 0.662, 0.6125], ["Ga", 0.8288, 0.162, 0.6093], ["N", 0.1653, 0.663, 0.5942], ["N", 0.3317, 0.9971, 0.5954], ["N", 0.1679, 0.1671, 0.5952], ["N", 0.3351, 0.4984, 0.5949], ["N", 0.5043, 0.8344, 0.5966], ["N", 0.4978, 0.3318, 0.596], ["N", 0.6707, 0.6638, 0.5949], ["N", 0.8391, 0.0021, 0.5943], ["N", 0.6619, 0.1655, 0.596], ["N", 0.8268, 0.4962, 0.5956], ["N", 0.9991, 0.8271, 0.5959], ["N", 0.9941, 0.3274, 0.5945], ["Ga", 0.1664, 0.6667, 0.5523], ["Ga", 0.333, 0.9996, 0.553], ["Ga", 0.167, 0.1668, 0.5529], ["Ga", 0.3339, 0.4993, 0.5527], ["Ga", 0.5008, 0.8343, 0.5531], ["Ga", 0.4998, 0.3332, 0.5534], ["Ga", 0.6678, 0.6657, 0.5529], ["Ga", 0.8349, 0.0012, 0.5524], ["Ga", 0.666, 0.1671, 0.5533], ["Ga", 0.8313, 0.4998, 0.5532], ["Ga", 0.9992, 0.8315, 0.5534], ["Ga", 0.999, 0.332, 0.5525], ["N", 0.0, 0.5, 0.5389], ["N", 0.1667, 0.8333, 0.5389], ["N", 0.0, 0.0, 0.5389], ["N", 0.1667, 0.3333, 0.5389], ["N", 0.3333, 0.6667, 0.5389], ["N", 0.3333, 0.1667, 0.5389], ["N", 0.5, 0.5, 0.5389], ["N", 0.6667, 0.8333, 0.5389], ["N", 0.5, 0.0, 0.5389], ["N", 0.6667, 0.3333, 0.5389], ["N", 0.8333, 0.6667, 0.5389], ["N", 0.8333, 0.1667, 0.5389], ["Ga", 0.0, 0.5, 0.4964], ["Ga", 0.1667, 0.8333, 0.4964], ["Ga", 0.0, 0.0, 0.4964], ["Ga", 0.1667, 0.3333, 0.4964], ["Ga", 0.3333, 0.6667, 0.4964], ["Ga", 0.3333, 0.1667, 0.4964], ["Ga", 0.5, 0.5, 0.4964], ["Ga", 0.6667, 0.8333, 0.4964], ["Ga", 0.5, 0.0, 0.4964], ["Ga", 0.6667, 0.3333, 0.4964], ["Ga", 0.8333, 0.6667, 0.4964], ["Ga", 0.8333, 0.1667, 0.4964], ["N", 0.1667, 0.6667, 0.4825], ["N", 0.3333, 1.0, 0.4825], ["N", 0.1667, 0.1667, 0.4825], ["N", 0.3333, 0.5, 0.4825], ["N", 0.5, 0.8333, 0.4825], ["N", 0.5, 0.3333, 0.4825], ["N", 0.6667, 0.6667, 0.4825], ["N", 0.8333, 1.0, 0.4825], ["N", 0.6667, 0.1667, 0.4825], ["N", 0.8333, 0.5, 0.4825], ["N", 0.0, 0.8333, 0.4825], ["N", 1.0, 0.3333, 0.4825], ["Ga", 0.1667, 0.6667, 0.44], ["Ga", 0.3333, 1.0, 0.44], ["Ga", 0.1667, 0.1667, 0.44], ["Ga", 0.3333, 0.5, 0.44], ["Ga", 0.5, 0.8333, 0.44], ["Ga", 0.5, 0.3333, 0.44], ["Ga", 0.6667, 0.6667, 0.44], ["Ga", 0.8333, 1.0, 0.44], ["Ga", 0.6667, 0.1667, 0.44], ["Ga", 0.8333, 0.5, 0.44], ["Ga", 0.0, 0.8333, 0.44], ["Ga", 1.0, 0.3333, 0.44], ["N", 0.0, 0.5, 0.4261], ["N", 0.1667, 0.8333, 0.4261], ["N", 0.0, 0.0, 0.4261], ["N", 0.1667, 0.3333, 0.4261], ["N", 0.3333, 0.6667, 0.4261], ["N", 0.3333, 0.1667, 0.4261], ["N", 0.5, 0.5, 0.4261], ["N", 0.6667, 0.8333, 0.4261], ["N", 0.5, 0.0, 0.4261], ["N", 0.6667, 0.3333, 0.4261], ["N", 0.8333, 0.6667, 0.4261], ["N", 0.8333, 0.1667, 0.4261], ["Ga", 0.0, 0.5, 0.3836], ["Ga", 0.1667, 0.8333, 0.3836], ["Ga", 0.0, 0.0, 0.3836], ["Ga", 0.1667, 0.3333, 0.3836], ["Ga", 0.3333, 0.6667, 0.3836], ["Ga", 0.3333, 0.1667, 0.3836], ["Ga", 0.5, 0.5, 0.3836], ["Ga", 0.6667, 0.8333, 0.3836], ["Ga", 0.5, 0.0, 0.3836], ["Ga", 0.6667, 0.3333, 0.3836], ["Ga", 0.8333, 0.6667, 0.3836], ["Ga", 0.8333, 0.1667, 0.3836], ["N", 0.1667, 0.6667, 0.3697], ["N", 0.3333, 1.0, 0.3697], ["N", 0.1667, 0.1667, 0.3697], ["N", 0.3333, 0.5, 0.3697], ["N", 0.5, 0.8333, 0.3697], ["N", 0.5, 0.3333, 0.3697], ["N", 0.6667, 0.6667, 0.3697], ["N", 0.8333, 1.0, 0.3697], ["N", 0.6667, 0.1667, 0.3697], ["N", 0.8333, 0.5, 0.3697], ["N", 0.0, 0.8333, 0.3697], ["N", 1.0, 0.3333, 0.3697], ["H", 0.3333, 1.0, 0.3476], ["H", 0.1667, 0.1667, 0.3476], ["H", 0.3333, 0.5, 0.3476], ["H", 0.5, 0.8333, 0.3476], ["H", 0.6667, 0.6667, 0.3476], ["H", 0.6667, 0.1667, 0.3476], ["H", 0.8333, 0.5, 0.3476], ["H", 0.0, 0.8333, 0.3476], ["H", 1.0, 0.3333, 0.3476], ["Ga", 0.9997, 0.5006, 0.0016], ["Ga", 0.1689, 0.8367, 0.002], ["Ga", 0.0023, 0.999, 0.9997], ["Ga", 0.1642, 0.3333, 0.0005], ["Ga", 0.3344, 0.6692, 0.9963], ["Ga", 0.3362, 0.1715, 0.0009], ["Ga", 0.5055, 0.5092, 0.9986], ["Ga", 0.673, 0.8403, 0.0014], ["Ga", 0.502, 0.0096, 0.997], ["Ga", 0.6709, 0.3392, 0.9994], ["Ga", 0.836, 0.6695, 0.9996], ["Ga", 0.8329, 0.1684, 0.0016], ["N", 0.1699, 0.6683, 0.014], ["N", 0.335, 0.0044, 0.0141], ["N", 0.1675, 0.1679, 0.0139], ["N", 0.3349, 0.5019, 0.0122], ["N", 0.5021, 0.8393, 0.0116], ["N", 0.5044, 0.3411, 0.013], ["N", 0.6706, 0.6708, 0.0143], ["N", 0.8403, 0.0057, 0.0145], ["N", 0.6677, 0.1721, 0.014], ["N", 0.8343, 0.5037, 0.0143], ["N", 1.0, 0.8341, 0.0146], ["N", 0.0011, 0.3354, 0.0152], ["Ga", 0.1677, 0.6666, 0.0561], ["Ga", 0.3342, 0.0007, 0.0562], ["Ga", 0.1665, 0.1666, 0.0563], ["Ga", 0.3338, 0.5007, 0.0554], ["Ga", 0.4995, 0.8343, 0.055], ["Ga", 0.5011, 0.3351, 0.0558], ["Ga", 0.6673, 0.6668, 0.0564], ["Ga", 0.8348, 0.0009, 0.0566], ["Ga", 0.6661, 0.1672, 0.0561], ["Ga", 0.8331, 0.5004, 0.0564], ["Ga", 0.9995, 0.8332, 0.0566], ["Ga", 0.0002, 0.3335, 0.0569], ["N", 0.0, 0.5, 0.0703], ["N", 0.1667, 0.8333, 0.0703], ["N", 0.0, 0.0, 0.0703], ["N", 0.1667, 0.3333, 0.0703], ["N", 0.3333, 0.6667, 0.0703], ["N", 0.3333, 0.1667, 0.0703], ["N", 0.5, 0.5, 0.0703], ["N", 0.6667, 0.8333, 0.0703], ["N", 0.5, 0.0, 0.0703], ["N", 0.6667, 0.3333, 0.0703], ["N", 0.8333, 0.6667, 0.0703], ["N", 0.8333, 0.1667, 0.0703], ["Ga", 0.0, 0.5, 0.1128], ["Ga", 0.1667, 0.8333, 0.1128], ["Ga", 0.0, 0.0, 0.1128], ["Ga", 0.1667, 0.3333, 0.1128], ["Ga", 0.3333, 0.6667, 0.1128], ["Ga", 0.3333, 0.1667, 0.1128], ["Ga", 0.5, 0.5, 0.1128], ["Ga", 0.6667, 0.8333, 0.1128], ["Ga", 0.5, 0.0, 0.1128], ["Ga", 0.6667, 0.3333, 0.1128], ["Ga", 0.8333, 0.6667, 0.1128], ["Ga", 0.8333, 0.1667, 0.1128], ["N", 0.1667, 0.6667, 0.1267], ["N", 0.3333, 1.0, 0.1267], ["N", 0.1667, 0.1667, 0.1267], ["N", 0.3333, 0.5, 0.1267], ["N", 0.5, 0.8333, 0.1267], ["N", 0.5, 0.3333, 0.1267], ["N", 0.6667, 0.6667, 0.1267], ["N", 0.8333, 1.0, 0.1267], ["N", 0.6667, 0.1667, 0.1267], ["N", 0.8333, 0.5, 0.1267], ["N", 0.0, 0.8333, 0.1267], ["N", 1.0, 0.3333, 0.1267], ["Ga", 0.1667, 0.6667, 0.1692], ["Ga", 0.3333, 1.0, 0.1692], ["Ga", 0.1667, 0.1667, 0.1692], ["Ga", 0.3333, 0.5, 0.1692], ["Ga", 0.5, 0.8333, 0.1692], ["Ga", 0.5, 0.3333, 0.1692], ["Ga", 0.6667, 0.6667, 0.1692], ["Ga", 0.8333, 1.0, 0.1692], ["Ga", 0.6667, 0.1667, 0.1692], ["Ga", 0.8333, 0.5, 0.1692], ["Ga", 0.0, 0.8333, 0.1692], ["Ga", 1.0, 0.3333, 0.1692], ["N", 0.0, 0.5, 0.1831], ["N", 0.1667, 0.8333, 0.1831], ["N", 0.0, 0.0, 0.1831], ["N", 0.1667, 0.3333, 0.1831], ["N", 0.3333, 0.6667, 0.1831], ["N", 0.3333, 0.1667, 0.1831], ["N", 0.5, 0.5, 0.1831], ["N", 0.6667, 0.8333, 0.1831], ["N", 0.5, 0.0, 0.1831], ["N", 0.6667, 0.3333, 0.1831], ["N", 0.8333, 0.6667, 0.1831], ["N", 0.8333, 0.1667, 0.1831], ["Ga", 0.0, 0.5, 0.2255], ["Ga", 0.1667, 0.8333, 0.2255], ["Ga", 0.0, 0.0, 0.2255], ["Ga", 0.1667, 0.3333, 0.2255], ["Ga", 0.3333, 0.6667, 0.2255], ["Ga", 0.3333, 0.1667, 0.2255], ["Ga", 0.5, 0.5, 0.2255], ["Ga", 0.6667, 0.8333, 0.2255], ["Ga", 0.5, 0.0, 0.2255], ["Ga", 0.6667, 0.3333, 0.2255], ["Ga", 0.8333, 0.6667, 0.2255], ["Ga", 0.8333, 0.1667, 0.2255], ["N", 0.1667, 0.6667, 0.2394], ["N", 0.3333, 1.0, 0.2394], ["N", 0.1667, 0.1667, 0.2394], ["N", 0.3333, 0.5, 0.2394], ["N", 0.5, 0.8333, 0.2394], ["N", 0.5, 0.3333, 0.2394], ["N", 0.6667, 0.6667, 0.2394], ["N", 0.8333, 1.0, 0.2394], ["N", 0.6667, 0.1667, 0.2394], ["N", 0.8333, 0.5, 0.2394], ["N", 0.0, 0.8333, 0.2394], ["N", 1.0, 0.3333, 0.2394], ["H", 0.3333, 1.0, 0.2616], ["H", 0.1667, 0.1667, 0.2616], ["H", 0.3333, 0.5, 0.2616], ["H", 0.5, 0.8333, 0.2616], ["H", 0.6667, 0.6667, 0.2616], ["H", 0.6667, 0.1667, 0.2616], ["H", 0.8333, 0.5, 0.2616], ["H", 0.0, 0.8333, 0.2616], ["H", 1.0, 0.3333, 0.2616], ["Ga", 0.9751, 0.0249, 0.8888], ["Ga", 0.5484, 0.2621, 0.7331], ["O", 0.0243, 0.8543, 0.695], ["O", 0.6676, 0.5998, 0.7089], ["O", 0.8444, 0.0692, 0.9034], ["N", 0.1404, 0.611, 0.6914], ["O", 0.4731, 0.1068, 0.7592], ["O", 0.8599, 0.1071, 0.7474], ["O", 0.7267, 0.8559, 0.963], ["O", 0.0633, 0.0615, 0.7446], ["Ti", 0.6696, 0.6539, 0.7467], ["Ti", 0.0047, 0.8098, 0.9388], ["O", 0.026, 0.4799, 0.8622], ["Ti", 0.9643, 0.315, 0.9429], ["O", 0.2272, 0.6029, 0.8058], ["O", 0.1725, 0.8637, 0.7476], ["Ti", 0.6958, 0.7194, 0.94], ["N", 0.3144, 0.6578, 0.9554], ["O", 0.3704, 0.8244, 0.7116], ["O", 0.0642, 0.3507, 0.9065], ["O", 0.9919, 0.6065, 0.7708], ["Ga", 0.6319, 0.2681, 0.8278], ["N", 0.0349, 0.6706, 0.9163], ["N", 0.9719, 0.7092, 0.8531], ["O", 0.4942, 0.6161, 0.7573], ["O", 0.4671, 0.9941, 0.6517], ["O", 0.4923, 0.0739, 0.8251], ["Ti", 0.3634, 0.9593, 0.7311], ["O", 0.7165, 0.9238, 0.8581], ["O", 0.8416, 0.3518, 0.914], ["N", 0.8471, 0.6719, 0.9569], ["Ga", 0.0275, 0.8814, 0.7341], ["O", 0.3183, 0.6515, 0.6474], ["O", 0.5492, 0.1245, 0.7067], ["O", 0.7338, 0.2739, 0.8616], ["O", 0.2182, 0.3599, 0.746], ["O", 0.0334, 0.9994, 0.8496], ["Ga", 0.0666, 0.6513, 0.8769], ["O", 0.5246, 0.8105, 0.6763], ["N", 0.4867, 0.2303, 0.9031], ["Ti", 0.8044, 0.4681, 0.7703], ["Ti", 0.3326, 0.8001, 0.673], ["O", 0.6728, 0.3646, 0.9582], ["O", 0.4659, 0.611, 0.8154], ["O", 0.4896, 0.327, 0.6965], ["O", 0.0281, 0.9808, 0.6476], ["Ti", 0.8879, 0.9992, 0.7717], ["O", 0.6285, 0.324, 0.652], ["O", 0.5236, 0.9753, 0.888], ["Ga", 0.4243, 0.4245, 0.8339], ["O", 0.3652, 0.8632, 0.7701], ["O", 0.7348, 0.3849, 0.7362], ["N", 0.8415, 0.6523, 0.6561], ["Ti", 0.4829, 0.154, 0.6725], ["N", 0.5877, 0.746, 0.9109], ["O", 0.8312, 0.1753, 0.9619], ["Ti", 0.8404, 0.4945, 0.9355], ["N", 0.021, 0.2364, 0.8558], ["Ti", 0.3194, 0.6386, 0.8403], ["Ga", 0.8223, 0.6936, 0.874], ["Ga", 0.1074, 0.881, 0.8415], ["O", 0.0275, 0.3292, 0.7038], ["O", 0.2056, 0.8499, 0.8103], ["Ga", 0.0943, 0.4415, 0.6662], ["O", 0.2733, 0.983, 0.865], ["O", 0.7436, 0.5343, 0.9001], ["O", 0.0413, 0.9878, 0.9597], ["Ga", 0.4463, 0.6171, 0.67], ["Ti", 0.9836, 0.1447, 0.7157], ["N", 0.8583, 0.9906, 0.6937], ["Ti", 0.179, 0.7146, 0.7783], ["Ti", 0.2303, 0.2216, 0.7728], ["O", 0.1197, 0.2911, 0.9608], ["O", 0.9775, 0.487, 0.6461], ["O", 0.1517, 0.8148, 0.9622], ["O", 0.3286, 0.1476, 0.6497], ["N", 0.9862, 0.4839, 0.9602], ["Ti", 0.6443, 0.4962, 0.6735], ["Ga", 0.0146, 0.6541, 0.6681], ["O", 0.7446, 0.8869, 0.7968], ["O", 0.5007, 0.054, 0.9593], ["Ti", 0.1099, 0.1809, 0.8326], ["Ga", 0.1717, 0.0389, 0.6746], ["Ti", 0.1825, 0.5042, 0.7192], ["O", 0.3194, 0.4945, 0.8596], ["O", 0.7727, 0.1171, 0.6475], ["Ga", 0.1724, 0.167, 0.9452], ["O", 0.1782, 0.8058, 0.6498], ["N", 0.2876, 0.3596, 0.8015], ["Ga", 0.5027, 0.2015, 0.9426], ["O", 0.2625, 0.7359, 0.8663], ["N", 0.5617, 0.377, 0.8459], ["Ti", 0.7108, 0.966, 0.67], ["O", 0.8493, 0.8213, 0.7504], ["O", 0.6965, 0.5519, 0.7728], ["N", 0.5337, 0.5327, 0.6507], ["O", 0.172, 0.1855, 0.6969], ["Ti", 0.6646, 0.9286, 0.8948], ["O", 0.6937, 0.685, 0.8478], ["O", 0.7425, 0.3327, 0.7967], ["O", 0.4726, 0.8198, 0.8362], ["Ti", 0.6417, 0.7913, 0.829], ["Ti", 0.9212, 0.3129, 0.8757], ["Ti", 0.3713, 0.0126, 0.7932], ["Ga", 0.8792, 0.8401, 0.6699], ["Ti", 0.6367, 0.3587, 0.8808], ["O", 0.2802, 0.2534, 0.8562], ["Ti", 0.412, 0.9276, 0.8584], ["O", 0.2279, 0.5958, 0.7547], ["O", 0.3923, 0.2829, 0.7466], ["O", 0.3385, 0.4378, 0.9143], ["Ti", 0.3341, 0.5322, 0.7798], ["Ti", 0.3275, 0.3376, 0.7126], ["O", 0.0355, 0.127, 0.7946], ["Ga", 0.3126, 0.1465, 0.885], ["O", 0.3428, 0.2015, 0.9607], ["O", 0.7355, 0.8469, 0.6455], ["N", 0.3334, 0.5049, 0.7001], ["O", 0.3035, 0.0189, 0.6969], ["Ga", 0.4202, 0.6094, 0.9325], ["O", 0.8928, 0.8349, 0.9057], ["O", 0.2743, 0.1067, 0.7942], ["N", 0.1577, 0.1443, 0.9048], ["Ga", 0.1551, 0.6582, 0.9446], ["O", 0.1498, 0.337, 0.6475], ["O", 0.5394, 0.5717, 0.959], ["Ti", 0.2108, 0.3439, 0.8881]]}, "definitions": "The barrier for holes is the channel's valence edge less the insulator's, and that for electrons is the insulator's conduction edge less the channel's. By our own rule, the glass's valence edge passes over one filled level for every 20 anions, which in oxides usually puts it 0.2 to 0.7 eV under the highest, and with nitrogen can put it further. Its conduction edge passes over up to as many empty levels that are spread over fewer than ten atoms.", "run_times": ["r²SCAN and HSE06 on the channel's crystal (4 atoms): 11 s on 16 vCPUs (Intel Xeon).", "melt, quench and vibrations of the glass with PET-MAD, 6 runs (113 atoms): 3,117 to 3,287 s each on 4 vCPUs (AMD EPYC).", "r²SCAN relaxation of the glass in the DFT code, 6 runs (113 atoms): 217 to 838 s each on 16 vCPUs (AMD EPYC, Intel Xeon).", "levels of the glass in the DFT code, once with HSE06 and twice with dielectric-dependent PBE0, 6 runs (113 atoms): 338 to 875 s each on 16 vCPUs (AMD EPYC, Intel Xeon).", "melt and quench of the insulator on the channel with PET-MAD, 10 runs (295 atoms): 1,272 to 5,015 s each on 16 vCPUs (AMD EPYC).", "r²SCAN relaxation of the stack in the DFT code, 10 runs (385 atoms): 365 to 771 s each on 16 vCPUs (AMD EPYC, Intel Xeon)."]}